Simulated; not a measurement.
{"formula": "Y3Ir2Sn3", "space_group": "Cmcm", "property": "Mössbauer parameters", "of": {"nucleus": "119Sn"}, "method": {"name": "r²SCAN", "program": "dft", "known_error": "In our tests its isomer shifts missed 27 measured ones by 0.12 mm/s on average, and its splittings were typically a quarter off, and too large for tin(II)."}, "notes": ["The parameters are for atoms at rest. Velocities are for the γ ray of 23.87 keV. The splitting has the sign of eQVzz, for the excited level's tabulated quadrupole moment Q of −132 mb (Stone, IAEA, INDC(NDS)-0833, 2021). A site's number counts its element's sites in the structure's order.", "The isomer shift is against CaSnO₃ or SnO₂, from the density at the nucleus by a straight line that is fitted to the measured shifts of 27 sites. How well it ranks similar crystals hasn't been tested.", "Spin–orbit coupling is left out, which can move the gradients at and beside Ir and Sn. In our tests it moved some heavy elements' by next to nothing, and Bi's in Bi₂Se₃ by over half.", "Where the asymmetry is near 1, the signs and Vzz's axis say little."], "structure": {"cell": {"a": 4.539, "b": 10.795, "c": 15.069}, "sites": [["Y", "4c", 0, 0.1528, 0.25], ["Y", "8f", 0, 0.4256, 0.1109], ["Ir", "8f", 0, 0.2978, 0.6091], ["Sn", "4c", 0, 0.8566, 0.25], ["Sn", "8f", 0, 0.1348, 0.0339]], "relaxed_in": "r²SCAN", "starting_structure": "a guess, made by putting other elements into a known structure and scaling its cell"}, "values": {"sites": {"Sn1": {"isomer_shift_mm_per_s": 1.65, "quadrupole_splitting_mm_per_s": 0.38, "Vzz_1e21_V_per_m2": 4.03, "asymmetry": 0.97}, "Sn2": {"isomer_shift_mm_per_s": 1.67, "quadrupole_splitting_mm_per_s": -1.5, "Vzz_1e21_V_per_m2": 17.1, "asymmetry": 0.58, "Vzz_axis": "at 78° to its shortest bond (to Ir)"}}, "mean_isomer_shift_mm_per_s": 1.66}, "ground_state": {"method": "r²SCAN", "program": "dft", "energy_above_hull_meV_per_atom": 12, "magnetic_order": "none"}, "notes_on_the_results": {"notes": ["At Sn1 the asymmetry is so near 1 that the quadrupole splitting and Vzz have no sign.", "By Löwdin's projections, Sn1's valence shell holds 1.33 s and 3.25 p electrons, of which the p orbital along the axis of Vzz holds 1.02 electrons, and the two across it 1.12 each on average; Sn2's valence shell holds 1.36 s and 2.94 p electrons, of which the p orbital along the axis of Vzz holds 0.86 electrons, and the two across it 1.04 each on average. These counts move charge from anions to cations, so they compare only between sites with like neighbours, and to about 0.03 electron. In our tests an imbalance of under 0.2 electron followed the gradient poorly. In a few test crystals an s electron was worth about +3.6 mm/s of shift, and a p electron −0.4."]}, "run_times": {"this_property": ["r²SCAN single point with electric field gradients, 2 runs (16 atoms): 22 s (288 k-points) and 26 s (480 k-points) on 16 vCPUs (Intel Xeon).", "r²SCAN single point (16 atoms, 288 k-points): 33 s on 16 vCPUs (Intel Xeon).", "Together these used 22 vCPU-minutes."]}}